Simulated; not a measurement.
{"formula": "Y2Rh5Ge2Bi", "space_group": "P4/mbm", "property": "electric field gradients and quadrupole couplings", "method": {"name": "r²SCAN", "program": "dft", "known_error": "In our tests on 74 crystals, 83 quadrupole couplings of various elements lay typically 10% from the measured ones, and within 25% four times in five, though small ones can be far off."}, "notes": ["The gradients are for atoms at rest. Vzz is the tensor's principal value of largest size. A coupling is the size of eQVzz/h, for the isotope's tabulated quadrupole moment Q (Stone, IAEA, INDC(NDS)-0833, 2021, and for Bi arXiv:2503.19488). A site's number counts its element's sites in the structure's order. The gradients are calculated with harder PAW data than usual, which can change the gradients at elements other than Bi by about a tenth.", "Spin–orbit coupling is left out, which can move the gradients at and beside Bi. In our tests it moved some heavy elements' by next to nothing, and Bi's in Bi₂Se₃ by over half."], "caution": "Some of these results are doubtful; see the notes after them.", "structure": {"cell": {"a": 9.858, "c": 3.641}, "sites": [["Y", "4g", 0.1761, 0.6761, 0], ["Rh", "2c", 0, 0.5, 0.5], ["Rh", "8j", 0.0691, 0.2176, 0.5], ["Ge", "4g", 0.3794, 0.8794, 0], ["Bi", "2a", 0, 0, 0]], "relaxed_in": "r²SCAN", "starting_structure": "a calculated one from the Alexandria database"}, "values": {"sites": {"Y": {"Vzz_1e21_V_per_m2": 4.01, "asymmetry": 0.93}, "Rh1": {"Vzz_1e21_V_per_m2": 2.04, "asymmetry": 0.6}, "Rh2": {"Vzz_1e21_V_per_m2": 2.96, "asymmetry": 0.73}, "Ge": {"Vzz_1e21_V_per_m2": -5.18, "asymmetry": 0.24, "isotope": "73Ge", "quadrupole_coupling_size_MHz": 24.6, "highest_NQR_line_MHz": 4.08}, "Bi": {"Vzz_1e21_V_per_m2": 1.89, "asymmetry": 0.0, "Vzz_axis": "along c", "isotope": "209Bi", "quadrupole_coupling_size_MHz": 19.2, "highest_NQR_line_MHz": 3.21}}}, "ground_state": {"method": "r²SCAN", "program": "dft", "energy_above_hull_meV_per_atom": 56, "magnetic_order": "none"}, "notes_on_the_results": {"notes": ["At Bi, a coarser mesh of k-points changes the gradient by 23%.", "By Löwdin's projections, Bi's p orbital along the axis of Vzz holds 1.07 electrons, and the two across it 1.12 each on average. These counts move charge from anions to cations, so they compare only between sites with like neighbours, and to about 0.03 electron. In our tests an imbalance of under 0.2 electron followed the gradient poorly.", "At Y, Rh1, Rh2 and Ge, a coarser mesh of k-points may change the gradient by up to a quarter, or by 0.04 × 10²¹ V/m² where it is small.", "Where the asymmetry is near 1, Vzz's sign and axis say little."]}, "run_times": {"this_property": ["r²SCAN single point with electric field gradients, 2 runs (20 atoms, 800 eV cutoff): 41 s (252 k-points) and 99 s (550 k-points) on 16 vCPUs (Intel Xeon).", "r²SCAN single point (20 atoms, 252 k-points): 39 s on 16 vCPUs (Intel Xeon).", "Together these used 48 vCPU-minutes."]}}